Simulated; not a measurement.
{"formula": "Nd2Pt2O7", "space_group": "Fd-3m", "property": "Bader charges", "method": {"name": "r²SCAN, with Bader's analysis of the density", "program": "our DFT code", "known_error": "In our tests on ten compounds of lanthanides with 4f in the core, our DFT code's charge on the lanthanide was 0.03 to 0.08 e higher than VASP's, and no other element's differed by more."}, "notes": ["Sites are numbered by element in the order of the structure's list, and are given only where an element's atoms differ by 0.05 e or more.", "A Bader charge is not an oxidation state: in a salt it's usually smaller, and in an alloy it also counts how the atoms share the space.", "Our own script averages the atoms' charges, and gives any maximum of the density on a bond between two like atoms of a non-metal or metalloid to those atoms.", "The values leave out spin–orbit coupling.", "The remaining notes are on the crystal's structure and ground state.", "Nd is calculated as trivalent, with its 4f electrons held in the core, so their moment and levels are left out. Its PAW file is pslibrary's, regenerated with an added f projector that was set by agreement with VASP.", "In our tests on compounds of Rh, Ir, Pd, Pt or Au with oxygen or a halogen, the gap in r²SCAN was typically 30 to 50% narrower than HSE06's, which may itself be too wide.", "The ground state's values with spin–orbit coupling are our DFT code's without it, plus the changes that VASP finds in r²SCAN, since our DFT code can't add it with our PAW files that hold 4f electrons in the core."], "values": {"mean_charges_e": {"Nd": 2.23, "Pt": 1.62, "O": -1.1}, "charges_of_unlike_sites_e": {"O1": -1.41, "O2": -1.05}, "mean_basin_volumes_Å3": {"Nd": 15.7, "Pt": 13.3, "O": 12.0}}, "structure": {"origin_choice": 2, "cell": {"a": 10.428}, "sites": [["Nd", "16c", 0, 0, 0], ["Pt", "16d", 0.5, 0.5, 0.5], ["O", "8a", 0.125, 0.125, 0.125], ["O", "48f", 0.4161, 0.125, 0.125]], "relaxed_in": "r²SCAN", "starting_structure": "a measured one from the Crystallography Open Database"}, "ground_state": {"method": "r²SCAN", "program": "our DFT code", "energy_above_hull_meV_per_atom": 0, "magnetic_order_without_4f_moments": "none"}, "run_times": {"this_property": ["Our DFT code, r²SCAN single point with Bader charges (22 atoms, 5×5×5 k-mesh): 27 s on 4 vCPUs (AMD EPYC)."]}}